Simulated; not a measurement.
{"formula": "SrRh2Sn2", "space_group": "I4/mmm", "property": "optical response and colour of a metal", "method": {"name": "r²SCAN", "program": "dft", "known_error": "In our tests on 21 metals, its reflectance near 633 nm missed the measured one by 4 percentage points in the median, but by 19 to 28 in copper, TiN and AuAl₂, and in an earlier test by 38 in VN."}, "notes": ["The spectrum is that of independent particles, without local fields or spin–orbit coupling. The free electrons' damping isn't calculated, but taken as 0.1 eV. The transitions between bands are smeared by 0.1 eV, and their lifetimes, which would smooth peaks and dips, are left out.", "A reflectance is a flat surface's at normal incidence, and the colour is that of its mirror reflection in daylight. They and ε are means over polarisations. The film is free-standing and has that mean ε, and the sunlight is AM1.5G. The sphere is far smaller than the wavelength, and a value for a range is a mean over photon energy. The dip is the lowest clear local minimum from 390 to 750 nm, and its place is only rough.", "The lowest plasmon is taken as the first energy at which ε₁ rises through zero with an ε₂ under 2, or under 5 if that zero is sharp. The strongest peak of energy loss can lie far higher. Over 8 eV ε₁ often grazes zero, so the plasmon can be many eV wide, and another zero could have counted. Its energy hasn't been tested against measurement."], "structure": {"cell": {"a": 4.434, "c": 11.542}, "sites": [["Sr", "2a", 0, 0, 0], ["Rh", "4d", 0, 0.5, 0.25], ["Sn", "4e", 0, 0, 0.3677]], "relaxed_in": "r²SCAN", "starting_structure": "a calculated one from the Open Quantum Materials Database"}, "values": {"unscreened_plasma_energy_of_free_electrons_eV": 3.87, "least_unscreened_plasma_energy_over_polarisations_eV": 3.41, "polarisation_of_plasmon_and_onset": "along c", "lowest_plasmon_eV": 12.18, "interband_onset_eV": null, "reflectance_percent": {"450 nm": 46, "550 nm": 44, "633 nm": 47, "650 nm": 48}, "permittivity_at_633_nm": {"ε1": -0.21, "ε2": 14}, "dip_in_reflectance": {"wavelength_nm": 490, "reflectance_percent": 44}, "interband_ε2": {"0.5 eV": 35, "0.75 eV": 27, "1 eV": 24, "1.25 eV": 20, "1.5 eV": 22, "2 eV": 14, "3 eV": 11, "5 eV": 5.4}, "plasmonic_quality_−ε1/ε2_at_633_nm": 0.02, "colour_CIELAB": {"L*": 73, "a*": 3, "b*": 0, "C*": 3}, "sunlight_absorbed_by_an_opaque_piece_percent": 46, "daylight_through_a_10_nm_film_percent": 33, "width_of_hyperbolic_range_eV": 0.0, "absorption_of_a_small_sphere_in_water_um2_per_um3": {"400 to 700 nm": 18, "700 to 1350 nm": 7.2}, "mean_interband_ε2_from_800_to_2500_nm": 25}, "ground_state": {"method": "r²SCAN", "program": "dft", "energy_above_hull_meV_per_atom": 7, "magnetic_order": "none"}, "notes_on_the_results": {"notes": ["The free electrons' plasma energy is 3.87 eV (3.4 across c and 4.7 along c). The plasmon is given for light polarised along c, where the crystal conducts best. That polarisation's ε₁ first rises through zero at 1.82 eV, but with an ε₂ of 9.0 that is too damped to count as a plasmon. The lowest zero that is sharp, or has little loss, is the plasmon at 12.18 eV.", "Up to 8 eV, the mean ε₂ of the transitions between bands has a local peak of 34 at 0.5 eV. For light polarised along c, the ε₂ of the transitions between bands is already over 1 at 0.3 eV, the lowest energy that is looked at, so no onset is given. A clear window, in which it stays under 1 just above the plasmon, is looked for only where the plasmon lies under 5 eV.", "At 633 nm, by axis, ε is −0.38 + 16i across c and 0.14 + 9.4i along c. Depending on the polarisation, it reflects 51% across c and 41% along c, a contrast of 10 points.", "Between 0.5 and 5 eV, a small sphere of it in water absorbs with its most prominent peak at 3.87 eV, where its cross-section for each volume is 65 μm² per μm³ and ε is −1.7 + 4.5i for the polarisation that absorbs most. The sphere's plasmon needs ε₁ near −3.5 and a small ε₂.", "From 2.05 eV to 4.70 eV, ε₁ is negative for one polarisation and positive for another, and that is the widest of several such stretches. But to count as hyperbolic it has to be larger in size than ε₂ in both, and no such range is 0.05 eV wide. Within that stretch it comes nearest at 3.05 eV, where ε is −4.7 + 11i across c and 4.5 + 11i along c.", "The remaining notes are on the crystal's structure and ground state.", "The crystal lies 7 meV per atom above another structure of this formula, one from OQMD in space group P4/nmm."]}, "run_times": {"this_property": ["r²SCAN single point with independent-particle optics (5 atoms, 512 k-points, 85 bands, k·p interpolation between the k-points): 61 s on 4 vCPUs (Intel Xeon)."]}}